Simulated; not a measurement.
{"formula": "PtVTe4", "space_group": "C2/m", "property": "relaxed structure and formation energy", "method": {"name": "r²SCAN+rVV10", "program": "dft", "known_error": "On layered crystals in our tests, it missed measured formation enthalpies by 0.08 eV per atom and volumes by 1.9% on average. Its competing phases and elements may have used any of our builds. Put on one zero, their energies agreed within 0.13 meV per atom in nine of ten, but about one magnetic run in fifty ended in another state."}, "notes": ["A learned potential took the relaxation's first steps, and DFT finished it. No distortion of lower symmetry was looked for, except any that an order of spins or orbitals brings, so the crystal may be unstable against one.", "The values with spin–orbit coupling rest on a further run, with no atom moved and the spins started along c. All the others leave it out.", "The hull is built from a list of measured and predicted phases of these elements, in the same method. Most of those were relaxed by a learned potential and then loosely by DFT, which in a few left the potential's cell as it was.", "In our tests the cohesive energies of 22 transition metals missed by 0.4 eV per atom on average, and a compound carries its elements' errors in proportion.", "The states at the Fermi level are averaged over about 0.1 eV.", "A label such as Te1 counts that element's sites, in the structure's order.", "The formation energy is relative to fcc Pt, bcc V and trigonal Te.", "Our list of phases has no other structure of this formula, so none was compared.", "r²SCAN+rVV10 can give a metal moments that are too large, or that the real one lacks, and can choose the wrong order."], "caution": "Some of these results are doubtful; see the notes after them.", "values": {"formation_energy_eV_per_atom": -0.386, "energy_above_hull_meV_per_atom": 101, "cohesive_energy_eV_per_atom": 3.9, "band_gap_eV": 0.0, "states_at_fermi_level_per_eV_per_atom": 0.38, "unenhanced_sommerfeld_coefficient_mJ_per_K2_per_mol_of_atoms": 0.91, "density_g_per_cm3": 7.78, "volume_Å3_per_atom": 26.9, "magnetic_order": "ferromagnetic", "kind_of_order_is_decided_in_this_method": false, "net_moment_μB_per_formula_unit": 1.72, "formation_energy_with_spin_orbit_eV_per_atom": -0.379, "band_gap_with_spin_orbit_eV": 0.0, "states_at_fermi_level_with_spin_orbit_per_eV_per_atom": 0.4, "dimensions_of_bonding": 2, "is_polar": false, "nearest_neighbours_Å": {"Pt–Te": 2.68, "V–Te": 2.74}, "neighbours": {"Pt": "6 Te (4 at 2.68 and 2 at 2.70 Å) [PtTe₆ octahedron]", "V": "6 Te at 2.74 Å [VTe₆ octahedron]", "Te1": "1 Pt at 2.70 Å and 2 V at 2.74 Å", "Te2": "2 Pt at 2.68 Å and 1 V at 2.74 Å"}, "shortest_distances_of_other_pairs_Å": {"Pt–Pt": 3.8, "V–V": 3.8, "Pt–V": 3.87}, "lowest_mixture_of_other_formulas": [{"formula": "PtTe2", "space_group": "P-3m1", "share_of_atoms": 0.5, "formation_energy_eV_per_atom": -0.427, "structure_is_from": "the Materials Project"}, {"formula": "VTe2", "space_group": "Pa-3", "share_of_atoms": 0.5, "formation_energy_eV_per_atom": -0.547, "structure_is_by_analogy": true}], "energy_above_that_mixture_meV_per_atom": 101}, "structure": {"cell": {"a": 12.818, "b": 3.802, "c": 6.731, "beta": 100.17}, "sites": [["Pt", "2a", 0, 0, 0], ["V", "2d", 0, 0.5, 0.5], ["Te", "4i", 0.1251, 0, 0.3677], ["Te", "4i", 0.3783, 0, 0.1214]], "relaxed_in": "r²SCAN+rVV10", "before_relaxation": {"source": "a calculated one from the Alexandria database", "space_group": "C2/m", "cell": {"a": 13.077, "b": 3.827, "c": 6.803, "beta": 100.26}, "sites": [["Pt", "2a", 0, 0, 0], ["V", "2d", 0, 0.5, 0.5], ["Te", "4i", 0.1224, 0, 0.3692], ["Te", "4i", 0.3809, 0, 0.1259]]}}, "notes_on_the_results": {"notes": ["Through its 6 Te, Pt shares edges with 2 Pt and 4 V. Through its 6 Te, V shares edges with 4 Pt and 2 V.", "The strongest bonds, judged by their lengths, form layers, and the shortest contact between those is Te–Te at 3.88 Å.", "The magnetic order is undecided, since the lowest states are too close to rank with confidence."]}, "run_times": {"relaxation_and_ground_state": ["The learned potential PET-OMat, first guess at the structure, which DFT may not use (6 atoms): 9 s on 4 vCPUs (Intel Xeon).", "r²SCAN+rVV10 single point, 2 runs (6 atoms): 7 s (216 k-points, light settings) and 12 s (72 k-points, spin-polarised) on 4 vCPUs.", "r²SCAN+rVV10 single point, 10 runs (spin-polarised, light settings): from 6 s (6 atoms, 216 k-points) to 22 s (24 atoms, 54 k-points) on 16 vCPUs, summing to 2.3 min.", "r²SCAN+rVV10 relaxation, 6 runs (spin-polarised): from 27 s (6 atoms, 640 k-points, 5 steps) to 2.1 min (24 atoms, 160 k-points, 4 steps) on 16 vCPUs, summing to 5.8 min.", "r²SCAN+rVV10 single point with band energies (6 atoms, 640 k-points, bands at 424 k-points, spin-polarised): 27 s on 16 vCPUs (AMD EPYC).", "r²SCAN+rVV10 single point with density of states (6 atoms, 128 k-points, 1,024-point k-mesh for the density of states, spin-polarised): 10 s on 16 vCPUs (AMD EPYC).", "r²SCAN+rVV10+SOC single point with density of states (6 atoms, 128 k-points, 1,024-point k-mesh for the density of states): 52 s on 16 vCPUs (AMD EPYC).", "Together these used 2.6 vCPU-hours."]}}